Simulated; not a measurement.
{"series": "Capture at the levels of C_O–Ti_Hf in monoclinic HfO₂", "what_changes": "the charge", "about": "These values are gathered from the members' own records, and the series may have further members that aren't given here. A pair of members is compared in the methods that have both. The methods disagree on it if two put it in opposite orders, each by more than any stated margin, and it's otherwise too close to tell if one is within that margin. Signs are counted likewise. A percentage is null where the mean size is within the margin. Agreement between methods doesn't show that they're right.", "quantities": [{"quantity": "the level above the valence band, in eV", "methods_and_checks": ["DFT, in supercells of 120 to 224 sites, with the screened hybrid HSE06, r²SCAN with 1/ε∞ of exact exchange (DD-r²SCAN), the middle-range hybrid HISS and plain r²SCAN. Each has its own band edges and its own curves, along the line between the two charges' minima. A small v is a vacancy. HSE06's levels passed their lab check, missing 55 measured ones, mostly in Si, Ge and GaN, by 0.13 eV on average (10% of the gap), while HISS's and r²SCAN's failed it. HSE06's differences within a host missed by 0.14 eV, nearly their own mean size, its only three in oxides were about 0.4 eV too shallow, and no gate oxide or silicon nitride was checked."], "members": [{"member": "(+3/+2)", "note": "It lies on site 2 of O's 2 kinds (3 Hf at a mean 2.08 Å in the crystal). +3 is never the stable charge. Its own record has further notes. In C_O–Ti_Hf(+3), C has left its site. In C_O–Ti_Hf(+2), C has left its site.", "HSE06": 2.17, "DD-r²SCAN": 2.63, "HISS": 2.7, "r²SCAN": 1.45}, {"member": "(-1/-2)", "note": "It lies on site 1 of O's 2 kinds (4 Hf at a mean 2.20 Å in the crystal). -1 is never the stable charge.", "HSE06": 2.99, "DD-r²SCAN": 3.51, "HISS": 3.66, "r²SCAN": 2.26}, {"member": "(-2/-3)", "note": "It lies on site 1 of O's 2 kinds (4 Hf at a mean 2.20 Å in the crystal). Its own record has further notes.", "HSE06": 5.02, "DD-r²SCAN": 5.36, "HISS": 5.33, "r²SCAN": 4.48}], "agreement": {"margin": 0.03, "all methods": {"on_each_member's_sign": {"disagree": 0}, "on_each_pair's_order": {"disagree": 0}}, "DD-r²SCAN against HSE06": {"on_each_member's_sign": {"disagree": 0}, "on_each_pair's_order": {"disagree": 0}, "mean_absolute_difference_as_percent_of_the_mean_size": 13.0, "mean_absolute_difference_in_changes_between_members_as_percent_of_their_mean_size": 6.3}, "HISS against HSE06": {"on_each_member's_sign": {"disagree": 0}, "on_each_pair's_order": {"disagree": 0}, "mean_difference": 0.503, "mean_absolute_difference_as_percent_of_the_mean_size": 14.8, "mean_absolute_difference_in_changes_between_members_as_percent_of_their_mean_size": 12.6}, "r²SCAN against HSE06": {"on_each_member's_sign": {"disagree": 0}, "on_each_pair's_order": {"disagree": 0}, "mean_difference": -0.663, "mean_absolute_difference_as_percent_of_the_mean_size": 19.5, "mean_absolute_difference_in_changes_between_members_as_percent_of_their_mean_size": 6.7}}}, {"quantity": "the mean of the two charges' relaxation energies, in eV", "methods_and_checks": ["DFT, in supercells of 120 to 224 sites, with the screened hybrid HSE06, r²SCAN with 1/ε∞ of exact exchange (DD-r²SCAN), the middle-range hybrid HISS and plain r²SCAN. Each has its own band edges and its own curves, along the line between the two charges' minima. A small v is a vacancy. These missed their lab check: 20 in HSE06, mostly in GaN, were too large by 0.17 eV on average (53% of their mean), as an offset and not a factor, though changes within a host were good to 28%."], "members": [{"member": "(+3/+2)", "note": "It lies on site 2 of O's 2 kinds (3 Hf at a mean 2.08 Å in the crystal). +3 is never the stable charge. Its own record has further notes. In C_O–Ti_Hf(+3), C has left its site. In C_O–Ti_Hf(+2), C has left its site.", "HSE06": 1.2, "DD-r²SCAN": 1.24, "HISS": 1.39, "r²SCAN": 1.1}, {"member": "(-1/-2)", "note": "It lies on site 1 of O's 2 kinds (4 Hf at a mean 2.20 Å in the crystal). -1 is never the stable charge.", "HSE06": 1.05, "DD-r²SCAN": 1.09, "r²SCAN": 0.96}, {"member": "(-2/-3)", "note": "It lies on site 1 of O's 2 kinds (4 Hf at a mean 2.20 Å in the crystal). Its own record has further notes. r²SCAN's rests on an extended curve.", "HSE06": 0.94, "DD-r²SCAN": 0.98, "HISS": 1.07, "r²SCAN": 0.75}]}, {"quantity": "the classical barrier to capturing an electron, in eV, where the level is in the gap and the curves give one under 2.5", "methods_and_checks": ["DFT, in supercells of 120 to 224 sites, with the screened hybrid HSE06, r²SCAN with 1/ε∞ of exact exchange (DD-r²SCAN), the middle-range hybrid HISS and plain r²SCAN. Each has its own band edges and its own curves, along the line between the two charges' minima. A small v is a vacancy. These missed their lab check: half of 16 in HSE06 were 0.12 to 2.3 eV where the measured activation energy is under 0.09, so a high one doesn't show that the real capture is slow."], "members": [{"member": "(+3/+2)", "note": "It lies on site 2 of O's 2 kinds (3 Hf at a mean 2.08 Å in the crystal). +3 is never the stable charge. Its own record has further notes. In C_O–Ti_Hf(+3), C has left its site. In C_O–Ti_Hf(+2), C has left its site."}, {"member": "(-1/-2)", "note": "It lies on site 1 of O's 2 kinds (4 Hf at a mean 2.20 Å in the crystal). -1 is never the stable charge."}, {"member": "(-2/-3)", "note": "It lies on site 1 of O's 2 kinds (4 Hf at a mean 2.20 Å in the crystal). Its own record has further notes.", "HSE06": 0.02, "DD-r²SCAN": 0.02, "HISS": 0.01}]}, {"quantity": "the classical barrier to capturing a hole, in eV, where the level is in the gap and the curves give one under 2.5", "methods_and_checks": ["DFT, in supercells of 120 to 224 sites, with the screened hybrid HSE06, r²SCAN with 1/ε∞ of exact exchange (DD-r²SCAN), the middle-range hybrid HISS and plain r²SCAN. Each has its own band edges and its own curves, along the line between the two charges' minima. A small v is a vacancy. These missed their lab check: half of 16 in HSE06 were 0.12 to 2.3 eV where the measured activation energy is under 0.09, so a high one doesn't show that the real capture is slow."], "members": [{"member": "(+3/+2)", "note": "It lies on site 2 of O's 2 kinds (3 Hf at a mean 2.08 Å in the crystal). +3 is never the stable charge. Its own record has further notes. In C_O–Ti_Hf(+3), C has left its site. In C_O–Ti_Hf(+2), C has left its site.", "r²SCAN": 0.03}, {"member": "(-1/-2)", "note": "It lies on site 1 of O's 2 kinds (4 Hf at a mean 2.20 Å in the crystal). -1 is never the stable charge. HSE06's, DD-r²SCAN's, HISS's and r²SCAN's rest on an extended curve."}, {"member": "(-2/-3)", "note": "It lies on site 1 of O's 2 kinds (4 Hf at a mean 2.20 Å in the crystal). Its own record has further notes. HSE06's is over 2.5."}]}]}